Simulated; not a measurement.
{"formula": "LiCaPaS4", "space_group": "Imma", "property": "band gap", "method": {"name": "HSE06, without phonons or spin–orbit coupling, but for the values that name the coupling", "program": "dft", "known_error": "In our three tests on gaps that end in an empty f level, HSE06 without spin–orbit coupling lay 0 to 1.1 eV above the measured optical gap."}, "notes": ["The change that spin–orbit coupling makes to the gap is from HSE06 made self-consistent with it.", "Coordinates of k are in the reciprocal axes of the conventional cell.", "The remaining notes are on the crystal's structure and ground state.", "Few compounds of Pa have been made, so a missing competing phase is likelier than usual."], "values": {"band_gap_eV": 2.81, "gap_type": "indirect, but nearly direct", "valence_top_at": "zone-boundary point k = (0, 0, 1)", "conduction_bottom_at": "Γ", "least_direct_gap_eV": 2.82, "least_direct_gap_at": "zone-boundary point k = (0, 0, 1)", "band_gap_with_spin_orbit_eV": 2.66, "gap_type_with_spin_orbit": "direct, or nearly so", "least_direct_gap_with_spin_orbit_eV": 2.66}, "structure": {"cell": {"a": 7.812, "b": 8.121, "c": 11.122}, "sites": [["Li", "4e", 0, 0.25, 0.6457], ["Ca", "4c", 0.25, 0.25, 0.25], ["Pa", "4a", 0, 0, 0], ["S", "8h", 0, 0.006, 0.2317], ["S", "8i", 0.2275, 0.25, 0.9969]], "relaxed_in": "r²SCAN+rVV10", "starting_structure": "a calculated one from the Alexandria database"}, "ground_state": {"method": "r²SCAN+rVV10", "program": "dft", "energy_above_hull_meV_per_atom": 46, "band_gap_eV": 1.87, "band_gap_with_spin_orbit_eV": 1.7, "magnetic_order": "none"}, "run_times": {"this_property": ["HSE06 single point with band energies, 2 runs (14 atoms): 54 s (16 k-points, bands at 1 k-point) and 88 s (3×3×3 k-mesh, bands at 5 k-points) on 16 vCPUs (Intel Xeon).", "HSE06+SOC single point with band energies (14 atoms, 16 k-points, bands at 1 k-point): 3.3 min on 16 vCPUs (Intel Xeon).", "Together these used 91 vCPU-minutes."]}}